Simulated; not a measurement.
{"formula": "CsLi2BrCl2", "space_group": "Cmcm", "property": "relaxed structure and formation energy", "method": {"name": "r²SCAN+rVV10", "program": "dft"}, "notes": ["The hull is built from a list of measured and predicted phases of these elements, in the same method. Most of those were relaxed by a learned potential and then loosely by DFT, which in a few left the potential's cell as it was.", "The formation energy is relative to bcc Cs, bcc Li, solid Br₂ and Cl₂ molecules.", "Our list of phases has no other structure of this formula, so none was compared.", "The gap of a halide in r²SCAN+rVV10 is typically 25 to 35% too narrow, by our tests."], "structure": {"cell": {"a": 9.53, "b": 11.634, "c": 5.864}, "sites": [["Cs", "4c", 0, 0.1742, 0.25], ["Li", "8e", 0.3344, 0, 0], ["Br", "4c", 0, 0.615, 0.25], ["Cl", "8g", 0.2093, 0.892, 0.25]], "relaxed_in": "r²SCAN+rVV10", "before_relaxation": {"source": "a calculated one from the Alexandria database", "space_group": "P2_1/m", "cell": {"a": 7.826, "b": 5.999, "c": 7.879, "beta": 102.24}, "sites": [["Cs", "2e", 0.1756, 0.25, 0.3258], ["Li", "4f", 0.3423, 0.0011, 0.828], ["Br", "2e", 0.6181, 0.25, 0.8998], ["Cl", "2e", 0.1138, 0.25, 0.7955], ["Cl", "2e", 0.6614, 0.25, 0.3932]]}}, "values": {"formation_energy_eV_per_atom": -2.057, "energy_above_hull_meV_per_atom": 47, "cohesive_energy_eV_per_atom": 3.41, "band_gap_eV": 5.79, "gap_is_direct": true, "least_direct_gap_eV": 5.79, "density_g_per_cm3": 3.04, "volume_Å3_per_atom": 27.09, "magnetic_order": "none", "dimensions_of_bonding": 3, "is_polar": false, "nearest_neighbours_Å": {"Li–Cl": 2.27, "Li–Br": 2.54, "Cs–Cl": 3.63}, "neighbours": {"Cs": "8 Cl (4 at 3.63, 2 at 3.75 and 2 at 3.84 Å) and 2 Br at 3.82 Å", "Li": "2 Cl at 2.27 Å (117° apart) and 2 Br at 2.54 Å [LiCl₂Br₂ tetrahedron, angles 103 to 117°]", "Br": "4 Li at 2.54 Å and 2 Cs at 3.82 Å", "Cl": "2 Li at 2.27 Å (80° apart) and 4 Cs (2 at 3.63, 1 at 3.75 and 1 at 3.84 Å)"}, "shortest_distances_of_other_pairs_Å": {"Li–Li": 2.93}, "lowest_mixture_of_other_formulas": [{"formula": "LiCl", "space_group": "Fm-3m", "share_of_atoms": 0.667, "formation_energy_eV_per_atom": -2.126, "structure_is_from": "the Materials Project"}, {"formula": "CsBr", "space_group": "Pm-3m", "share_of_atoms": 0.333, "formation_energy_eV_per_atom": -2.06, "structure_is_from": "the Materials Project"}], "energy_above_that_mixture_meV_per_atom": 47}, "notes_on_the_results": {"notes": ["DFT reaches this structure both by itself and after a learned potential has taken the relaxation's first steps. No distortion of lower symmetry was looked for, except any that an order of spins or orbitals brings, so the crystal may be unstable against one.", "The crystal's relaxation began in space group P2_1/m with 12 atoms in the primitive cell, and ended within 0.03 Å of the higher symmetry of space group Cmcm.", "Through its 2 Br and 2 Cl, Li shares edges with 3 Li, and corners with 2 Li (Li–Br–Li 116°). That count leaves out Cs.", "No moments survive from a start with parallel spins.", "The band gap is direct, at Γ."], "on_the_method": {"known_error": "On compounds with a large volume per atom in our tests, it missed measured formation enthalpies by 0.06 eV per atom and volumes by 1.7% on average. Its competing phases and elements may have used any of our builds. Put on one zero, their energies agreed within 0.13 meV per atom in nine of ten, but about one magnetic run in fifty ended in another state."}}, "run_times": {"relaxation_and_ground_state": ["The learned potential PET-MAD, first guess at the structure, which DFT may not use (12 atoms): 12 s on 4 vCPUs (AMD EPYC).", "r²SCAN+rVV10 single point, 2 runs (12 atoms, 24 k-points, spin-polarised): 6 s each on 4 vCPUs (AMD EPYC).", "r²SCAN+rVV10 relaxation, 3 runs (12 atoms): from 6 s (32 k-points, 7 steps) to 11 s (120 k-points, 2 steps) on 16 vCPUs, summing to 27 s.", "r²SCAN+rVV10 relaxation (12 atoms, 18 k-points, 4 steps): 12 s on 4 vCPUs (Intel Xeon).", "r²SCAN+rVV10 single point with band energies (12 atoms, 32 k-points, bands at 91 k-points): 9 s on 16 vCPUs (Intel Xeon).", "r²SCAN+rVV10 single point with band energies (12 atoms, 32 k-points, bands at 13 k-points): 5 s on 4 vCPUs (AMD EPYC).", "Together these used 12 vCPU-minutes."]}}